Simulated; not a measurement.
{"formula": "Sc5Ni2RhIn2", "space_group": "P4/mbm", "property": "plasma frequency and Fermi velocity", "method": {"name": "r²SCAN", "program": "The DFT code and BoltzTraP2 26.3.1", "known_error": "In our tests on 28 metals, its plasma frequencies missed the measured ones by 13% in the median and were mostly too high, most of all in the magnets Fe and FeSn, at 1.7 and 2.6 times the measured."}, "notes": ["BoltzTraP2 interpolated the bands from 405 irreducible k-points. The sums over the Fermi surface are at 300 K, without spin–orbit coupling. The plasma frequency is Drude's, unscreened. All electrons are taken to have one mean free path λ, which isn't calculated. Correlations that make electrons heavier are left out."], "structure": {"cell": {"a": 10.837, "c": 3.235}, "sites": [["Sc", "2c", 0, 0.5, 0.5], ["Sc", "8j", 0.0667, 0.1979, 0.5], ["Ni", "4g", 0.3681, 0.8681, 0], ["Rh", "2a", 0, 0, 0], ["In", "4g", 0.1748, 0.6748, 0]], "relaxed_in": "r²SCAN", "starting_structure": "a calculated one from the Alexandria database"}, "values": {"plasma_frequency_eV": 2.82, "rms_fermi_velocity_1e5_m_per_s": 3.12, "resistivity_times_mean_free_path_1e-16_ohm_m2": 21.2, "lowest_plasma_frequency_eV": 2.51, "highest_plasma_frequency_eV": 3.37, "resistivity_times_mean_free_path_along_best_axis_1e-16_ohm_m2": 17.0, "resistivity_times_mean_free_path_along_worst_axis_1e-16_ohm_m2": 24.3}, "ground_state": {"method": "r²SCAN", "program": "dft", "energy_above_hull_meV_per_atom": 73, "magnetic_order": "none"}, "notes_on_the_results": {"notes": ["The plasma frequency is 2.51 eV in the ab plane and 3.37 along c, with a root mean square of 2.82. On their own k-mesh, these sums have 0.59 states per eV and atom at the Fermi level.", "The resistivity times λ is 24.3 × 10⁻¹⁶ Ω m² in the ab plane and 17.0 along c, with a harmonic mean of 21.2."]}, "run_times": {"this_property": ["r²SCAN single point with band energies, 8 runs (20 atoms, 112 k-points): from 24 s (bands at 33 k-points) to 83 s (bands at 320 k-points) on 16 vCPUs (Intel Xeon), summing to 6.7 min.", "BoltzTraP2, band interpolation and Boltzmann transport, 4 runs (20 atoms, 10 bands): from 3 s (33 irreducible k-points) to 5 s (405 irreducible k-points) on 4 vCPUs (AMD EPYC), summing to 14 s.", "Together these used 1.8 vCPU-hours."]}}